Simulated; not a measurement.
{"material": "ZrSi₂ on CdTe(001)", "family": "semiconductors under one contact", "design": {"semiconductor": "CdTe", "face": "(001)", "contact": "ZrSi2"}, "name": "ZrSi₂ on CdTe(001)", "semiconductor": "CdTe", "semiconductor_face": "(001)", "contact": "ZrSi2", "contact_structure": "C49", "contact_space_group": "Cmcm", "spin": "none, so any magnetic order is left out", "terminating_element": null, "segregated_element": null, "method": "Periodic cells of alternating semiconductor and contact, each with two interfaces and its own orientation of the contact, which takes the strain. The learned potential PET-MAD chose each cell's endings and arrangement. Our DFT code then relaxed all but the semiconductor's middle in r²SCAN (PAW, 480 eV). A barrier joins r²SCAN's Fermi level to the bulk's HSE06 band edges through the electrostatic potential in that middle, with spin–orbit coupling in the valence edge. It and the interface energy are means of the cell's two interfaces. The interface energy is against the bulk semiconductor and the strained contact, whose strain energy is the learned potential's, at the chemical potentials given, and against the pure element for any added atoms. A relaxation has settled once its forces are under 0.12 eV/Å and the next step promises under 0.03 eV, or once they are under 0.35 eV/Å and two steps have gained under 0.03 eV.", "check_against_measurements": {"summary": "The calculated electron barriers were compared with 84 published values, for cleanly laid metals and a few silicides on 16 semiconductors, and their difference between two semiconductors under one contact was 0.42 eV off (root mean square), or 0.38 eV without two partly finished cases. Diamond, SiC, GaN and ZnO were then set aside, as their barriers had been 0.6 to 1.2 eV off in separate checks of changing the contact, and on the other eleven it was 0.30 eV off, against 0.58 eV for predicting none, with barriers that were 0.16 eV too low on average, and nearly 0.4 eV on ZnS, ZnTe and CdTe. The difference between two contacts on one III–V crystal was worse than predicting none, and so was that between two nitrides or other such compounds on Si or Ge. On Ge, counting a later comparison, six of the seven contacts that were calculated under 0.35 eV measure 0.49 to 0.60. The ordered alloys, InAs, GaSb, AlSb, AlP, BP, BAs, BeTe, CdSe, the polar faces of CdS, compound contacts on any of these but Si and Ge, hole barriers, interface energies and the effect of changing the face are unchecked.", "properties": {"electron barrier": {"bar": "missed, with an error in a change of 0.42 eV, against a bar of 0.40 and 1.50 for predicting no change, once two partly finished cases are counted", "least_change_taken_as_resolved": "0.45 eV"}}, "failed": {"a barrier's change between two contacts on one III–V crystal": "an error in a change of 0.22 eV, against a bar of 0.40 and 0.17 for predicting no change", "a barrier's change between two nitrides or other such compounds on Si or Ge": "an error in a change of 0.36 eV, against a bar of 0.40 and 0.26 for predicting no change"}}, "notes": ["with one cell, the barrier is that of the arrangement found, and another search could give a different one", "every interface is clean and at 0 K; the search lets the outer 3 to 4 Å of each crystal mix, which for a reactive metal can take up most or all of the contact, as that may be only 11 Å thick", "the search is short and can miss the lowest arrangement, and the barriers have no image lowering or band bending", "the k-mesh is shifted to leave out the zone's centre, so states at a band's very edge aren't sampled; a negative barrier means that the Fermi level lies in the band, and its size is rough", "VASP supplied the band edges' small steps from the k-mesh to the true extrema, and the spin–orbit shift"], "caution": "Some of these results are doubtful; see the notes after them.", "electron_barrier_eV": 0.51, "hole_barrier_eV": 0.74, "hse06_band_gap_eV": 1.24, "interface_energy_J_per_m2": 0.05, "values_are": "means over the cells", "cells_without_a_result": 0, "barrier_standard_error_eV": 0.29, "barrier_standard_error_is": "from the difference between a cell's two interfaces", "chemical_potentials_against_the_elements_eV": {"Cd": -0.57, "Te": -0.57, "Zr": -0.99, "Si": -0.5}, "cells": [{"contact_face": "(010)", "contact_strains_percent": [0.0, -0.5], "area_angstrom2": 107.6, "formula": "Cd34Si48Te43Zr32", "electron_barrier_eV": 0.51, "hole_barrier_eV": 0.74, "interface_energy_J_per_m2": 0.05, "rough_electron_barriers_at_the_semiconductors_upper_and_lower_faces_from_the_field_in_its_middle_eV": [0.79, 0.22], "k_mesh": [4, 4, 1], "largest_force_eV_per_angstrom": 0.076, "relaxation_settled": true, "thickest_mixed_layer_angstrom": 0.0, "contact_atoms": 80, "contact_atoms_over_3.6_angstrom_from_the_semiconductors": 64, "structure_from_the_learned_potential": {"lattice_angstrom": [[4.639, 9.278, 0.0], [-9.278, 4.639, 0.0], [-5.001, 0.148, 38.08]], "species": ["Si", "Si", "Si", "Si", "Si", "Si", "Si", "Si", "Si", "Si", "Si", "Si", "Si", "Si", "Si", "Si", "Zr", "Zr", "Zr", "Zr", "Zr", "Zr", "Zr", "Zr", "Te", "Te", "Te", "Te", "Te", "Te", "Te", "Cd", "Cd", "Cd", "Cd", "Cd", "Te", "Te", "Te", "Te", "Te", "Cd", "Cd", "Cd", "Cd", "Cd", "Te", "Te", "Te", "Te", "Te", "Cd", "Cd", "Cd", "Cd", "Cd", "Te", "Te", "Te", "Te", "Te", "Cd", "Cd", "Cd", "Cd", "Cd", "Te", "Te", "Te", "Te", "Te", "Cd", "Cd", "Cd", "Cd", "Cd", "Te", "Te", "Te", "Te", "Te", "Cd", "Cd", "Cd", "Cd", "Cd", "Te", "Te", "Te", "Te", "Te", "Cd", "Cd", "Cd", "Cd", "Te", "Te", "Te", "Te", "Te", "Te", "Zr", "Zr", "Zr", "Zr", "Zr", "Zr", "Zr", "Zr", "Si", "Si", "Si", "Si", "Si", "Si", "Si", "Si", "Si", "Si", "Si", "Si", "Si", "Si", "Si", "Si", "Zr", "Zr", "Zr", "Zr", "Zr", "Zr", "Zr", "Zr", "Si", "Si", "Si", "Si", "Si", "Si", "Si", "Si", "Si", "Si", "Si", "Si", "Si", "Si", "Si", "Si", "Zr", "Zr", "Zr", "Zr", "Zr", "Zr", "Zr", "Zr"], "cartesian_positions_angstrom": [[-0.433, 2.833, -15.512], [-0.425, 8.62, -15.51], [0.724, 5.153, -15.513], [-2.747, 3.984, -15.504], [0.732, 10.942, -15.501], [-1.584, 6.296, -15.503], [1.885, 7.471, -15.504], [-1.585, 12.109, -15.489], [-2.749, 9.785, -15.491], [3.049, 9.794, -15.499], [-7.391, 6.312, -15.492], [-6.229, 8.634, -15.494], [-3.909, 7.467, -15.491], [-5.071, 10.952, -15.489], [-5.069, 5.147, -15.484], [-3.91, 13.281, -15.48], [-2.139, 8.03, -13.438], [2.434, 5.736, -13.432], [-0.997, 4.542, -13.432], [1.308, 9.203, -13.429], [-3.319, 11.536, -13.396], [-5.667, 6.887, -13.395], [-4.465, 3.398, -13.398], [0.134, 1.135, -13.391], [-4.493, 9.215, -12.092], [-0.992, 10.308, -12.015], [3.575, 8.055, -11.973], [-3.255, 5.736, -11.967], [-2.181, 2.245, -11.96], [1.299, 3.493, -11.934], [-6.818, 4.568, -11.866], [0.156, 6.794, -11.43], [-4.728, 4.691, -9.613], [0.038, 0.024, -9.455], [-3.753, 9.203, -9.333], [-1.049, 9.319, -9.145], [0.026, 6.784, -8.461], [-0.013, 2.538, -8.388], [-4.53, 2.38, -8.104], [-4.754, 6.939, -8.017], [-4.622, 11.579, -8.044], [2.2, 6.961, -6.576], [-2.107, 2.308, -6.532], [-2.25, 6.919, -6.6], [-2.242, 11.622, -6.484], [-7.201, 6.95, -6.523], [2.32, 9.278, -4.92], [-2.32, 4.639, -4.92], [-2.32, 9.278, -4.92], [-6.959, 4.639, -4.92], [-6.959, 9.278, -4.92], [-4.639, 9.278, -3.28], [0.0, 0.0, -3.28], [0.0, 4.639, -3.28], [0.0, 9.278, -3.28], [-4.639, 4.639, -3.28], [-4.639, 11.598, -1.64], [0.0, 2.32, -1.64], [0.0, 6.959, -1.64], [0.0, 11.598, -1.64], [-4.639, 6.959, -1.64], [-2.32, 6.959, 0.0], [-2.32, 11.598, 0.0], [-6.959, 6.959, 0.0], [2.32, 6.959, 0.0], [-2.32, 2.32, 0.0], [-2.32, 9.278, 1.64], [-6.959, 4.639, 1.64], [-6.959, 9.278, 1.64], [2.32, 9.278, 1.64], [-2.32, 4.639, 1.64], [0.0, 4.639, 3.28], [0.0, 9.278, 3.28], [-4.639, 4.639, 3.28], [-4.639, 9.278, 3.28], [0.0, 0.0, 3.28], [0.0, 6.959, 4.92], [0.0, 11.598, 4.92], [-4.639, 6.959, 4.92], [-4.639, 11.598, 4.92], [0.0, 2.32, 4.92], [-6.962, 6.87, 6.556], [2.306, 7.006, 6.517], [-2.323, 2.402, 6.584], [-2.287, 6.901, 6.661], [-2.299, 11.603, 6.541], [1.909, 9.296, 8.091], [-1.944, 9.302, 8.159], [-6.762, 4.613, 8.241], [-2.531, 4.597, 8.313], [2.14, 4.692, 8.28], [-0.12, 0.059, 8.606], [-4.497, 9.354, 8.948], [-1.716, 4.278, 10.978], [1.286, 5.164, 11.031], [-4.348, 11.077, 11.538], [-5.361, 2.989, 11.548], [-3.094, 7.51, 11.571], [0.402, 8.671, 11.567], [-6.63, 6.572, 11.578], [-0.806, 0.758, 11.598], [-1.928, 9.895, 12.984], [-7.736, 4.177, 12.989], [-3.133, 1.804, 13.026], [-4.307, 5.293, 13.033], [2.678, 7.617, 13.029], [-0.768, 6.424, 13.042], [-5.414, 8.768, 13.047], [0.351, 3.026, 13.05], [-2.53, 11.671, 15.08], [-4.847, 12.841, 15.092], [-2.537, 5.863, 15.106], [-1.385, 2.401, 15.105], [-8.335, 5.894, 15.104], [-1.368, 8.177, 15.106], [-3.678, 9.347, 15.104], [-3.693, 3.554, 15.106], [-6.011, 10.517, 15.105], [2.109, 9.356, 15.107], [-0.217, 10.498, 15.106], [0.954, 7.025, 15.116], [-7.172, 8.205, 15.117], [-6.022, 4.722, 15.113], [-4.852, 7.034, 15.119], [-0.215, 4.721, 15.129], [0.366, 8.773, 17.282], [1.535, 5.299, 17.29], [-4.262, 11.098, 17.268], [-3.11, 7.613, 17.28], [-1.962, 4.132, 17.285], [-0.79, 0.655, 17.276], [-6.594, 6.454, 17.285], [-5.44, 2.969, 17.272], [-0.793, 6.452, 18.066], [0.365, 2.979, 18.063], [-5.429, 8.778, 18.067], [-4.276, 5.292, 18.068], [-3.114, 1.812, 18.064], [2.69, 7.618, 18.065], [-7.752, 4.136, 18.07], [-1.954, 9.931, 18.07], [0.947, 7.041, 19.619], [-7.173, 8.198, 19.621], [-3.693, 9.358, 19.622], [-2.531, 5.879, 19.622], [-1.372, 2.397, 19.616], [-4.854, 12.838, 19.619], [-6.013, 4.716, 19.622], [-0.211, 10.516, 19.617], [-0.212, 4.719, 20.423], [-8.336, 5.876, 20.418], [-4.852, 7.037, 20.405], [-3.688, 3.553, 20.41], [2.108, 9.358, 20.428], [-6.013, 10.522, 20.416], [-2.533, 11.674, 20.411], [-1.366, 8.2, 20.419]]}, "structure_relaxed_in_r2scan": {"lattice_angstrom": [[4.639, 9.278, 0.0], [-9.278, 4.639, 0.0], [-5.008, 0.14, 38.117]], "species": ["Si", "Si", "Si", "Si", "Si", "Si", "Si", "Si", "Si", "Si", "Si", "Si", "Si", "Si", "Si", "Si", "Zr", "Zr", "Zr", "Zr", "Zr", "Zr", "Zr", "Zr", "Te", "Te", "Te", "Te", "Te", "Te", "Te", "Cd", "Cd", "Cd", "Cd", "Cd", "Te", "Te", "Te", "Te", "Te", "Cd", "Cd", "Cd", "Cd", "Cd", "Te", "Te", "Te", "Te", "Te", "Cd", "Cd", "Cd", "Cd", "Cd", "Te", "Te", "Te", "Te", "Te", "Cd", "Cd", "Cd", "Cd", "Cd", "Te", "Te", "Te", "Te", "Te", "Cd", "Cd", "Cd", "Cd", "Cd", "Te", "Te", "Te", "Te", "Te", "Cd", "Cd", "Cd", "Cd", "Cd", "Te", "Te", "Te", "Te", "Te", "Cd", "Cd", "Cd", "Cd", "Te", "Te", "Te", "Te", "Te", "Te", "Zr", "Zr", "Zr", "Zr", "Zr", "Zr", "Zr", "Zr", "Si", "Si", "Si", "Si", "Si", "Si", "Si", "Si", "Si", "Si", "Si", "Si", "Si", "Si", "Si", "Si", "Zr", "Zr", "Zr", "Zr", "Zr", "Zr", "Zr", "Zr", "Si", "Si", "Si", "Si", "Si", "Si", "Si", "Si", "Si", "Si", "Si", "Si", "Si", "Si", "Si", "Si", "Zr", "Zr", "Zr", "Zr", "Zr", "Zr", "Zr", "Zr"], "cartesian_positions_angstrom": [[-0.428, 2.832, -15.528], [-0.418, 8.629, -15.526], [0.732, 5.157, -15.525], [-2.74, 3.991, -15.527], [0.742, 10.954, -15.525], [-1.576, 6.309, -15.515], [1.892, 7.472, -15.514], [-1.581, 12.117, -15.503], [-2.739, 9.794, -15.523], [3.056, 9.798, -15.525], [-7.382, 6.312, -15.5], [-6.224, 8.632, -15.522], [-3.9, 7.469, -15.524], [-5.065, 10.956, -15.522], [-5.065, 5.152, -15.496], [-3.896, 13.28, -15.494], [-2.159, 8.047, -13.471], [2.469, 5.729, -13.465], [-1.001, 4.532, -13.454], [1.321, 9.24, -13.455], [-3.322, 11.524, -13.41], [-5.642, 6.91, -13.408], [-4.451, 3.398, -13.415], [0.13, 1.135, -13.405], [-4.488, 9.219, -12.062], [-0.974, 10.29, -12.016], [3.543, 8.05, -11.944], [-3.212, 5.748, -11.94], [-2.172, 2.253, -11.958], [1.302, 3.517, -11.944], [-6.808, 4.579, -11.863], [0.179, 6.79, -11.358], [-4.751, 4.671, -9.631], [0.018, 0.039, -9.448], [-3.734, 9.196, -9.284], [-1.063, 9.286, -9.133], [0.05, 6.734, -8.44], [-0.019, 2.559, -8.392], [-4.508, 2.361, -8.112], [-4.798, 6.918, -8.011], [-4.639, 11.594, -8.033], [2.213, 6.965, -6.565], [-2.108, 2.311, -6.533], [-2.289, 6.92, -6.617], [-2.234, 11.623, -6.51], [-7.226, 6.948, -6.517], [2.32, 9.278, -4.92], [-2.32, 4.639, -4.92], [-2.32, 9.278, -4.92], [-6.959, 4.639, -4.92], [-6.959, 9.278, -4.92], [-4.639, 9.278, -3.28], [0.0, 0.0, -3.28], [0.0, 4.639, -3.28], [0.0, 9.278, -3.28], [-4.639, 4.639, -3.28], [-4.639, 11.598, -1.64], [0.0, 2.32, -1.64], [0.0, 6.959, -1.64], [0.0, 11.598, -1.64], [-4.639, 6.959, -1.64], [-2.32, 6.959, 0.0], [-2.32, 11.598, 0.0], [-6.959, 6.959, 0.0], [2.32, 6.959, 0.0], [-2.32, 2.32, 0.0], [-2.32, 9.278, 1.64], [-6.959, 4.639, 1.64], [-6.959, 9.278, 1.64], [2.32, 9.278, 1.64], [-2.32, 4.639, 1.64], [0.0, 4.639, 3.28], [0.0, 9.278, 3.28], [-4.639, 4.639, 3.28], [-4.639, 9.278, 3.28], [0.0, 0.0, 3.28], [0.0, 6.959, 4.92], [0.0, 11.598, 4.92], [-4.639, 6.959, 4.92], [-4.639, 11.598, 4.92], [0.0, 2.32, 4.92], [-6.963, 6.851, 6.547], [2.305, 7.008, 6.516], [-2.326, 2.396, 6.599], [-2.288, 6.902, 6.669], [-2.298, 11.609, 6.541], [1.926, 9.285, 8.099], [-1.945, 9.308, 8.166], [-6.736, 4.61, 8.238], [-2.614, 4.6, 8.319], [2.115, 4.687, 8.289], [-0.099, 0.06, 8.627], [-4.519, 9.42, 8.851], [-1.682, 4.288, 10.955], [1.317, 5.184, 11.069], [-4.347, 11.077, 11.502], [-5.362, 2.981, 11.547], [-3.076, 7.49, 11.567], [0.404, 8.635, 11.558], [-6.637, 6.583, 11.586], [-0.802, 0.787, 11.584], [-1.926, 9.881, 12.973], [-7.748, 4.181, 12.985], [-3.139, 1.788, 13.023], [-4.308, 5.29, 13.026], [2.701, 7.631, 13.031], [-0.768, 6.403, 13.042], [-5.4, 8.772, 13.037], [0.344, 3.042, 13.049], [-2.532, 11.67, 15.08], [-4.84, 12.847, 15.105], [-2.54, 5.856, 15.113], [-1.391, 2.403, 15.112], [-8.337, 5.897, 15.112], [-1.364, 8.171, 15.113], [-3.673, 9.347, 15.108], [-3.694, 3.55, 15.103], [-6.007, 10.517, 15.104], [2.111, 9.354, 15.11], [-0.22, 10.494, 15.108], [0.964, 7.023, 15.117], [-7.166, 8.213, 15.12], [-6.027, 4.722, 15.112], [-4.849, 7.034, 15.114], [-0.212, 4.719, 15.132], [0.366, 8.767, 17.282], [1.535, 5.298, 17.294], [-4.263, 11.097, 17.27], [-3.106, 7.61, 17.282], [-1.959, 4.132, 17.291], [-0.788, 0.662, 17.281], [-6.595, 6.459, 17.282], [-5.436, 2.971, 17.27], [-0.791, 6.451, 18.089], [0.368, 2.98, 18.088], [-5.429, 8.776, 18.085], [-4.272, 5.292, 18.084], [-3.113, 1.814, 18.088], [2.691, 7.616, 18.089], [-7.75, 4.137, 18.082], [-1.951, 9.932, 18.083], [0.949, 7.038, 19.628], [-7.168, 8.194, 19.63], [-3.691, 9.353, 19.623], [-2.533, 5.875, 19.63], [-1.371, 2.393, 19.625], [-4.851, 12.837, 19.623], [-6.01, 4.716, 19.622], [-0.211, 10.511, 19.623], [-0.211, 4.715, 20.43], [-8.33, 5.873, 20.428], [-4.851, 7.034, 20.423], [-3.688, 3.552, 20.426], [2.107, 9.355, 20.445], [-6.013, 10.516, 20.428], [-2.531, 11.674, 20.418], [-1.369, 8.197, 20.432]]}}], "notes_on_the_results": {"notes": ["in cell 1 the two interfaces together are rich in the semiconductor's anions, as the search could choose among a face's endings and add atoms; a real contact with fewer to draw on could have another barrier", "the chemical potentials given are in the middle of the range that the two crystals allow; the search could add or remove atoms at those, as if from a reservoir, and the interface energy includes what that gained; had the two crystals been their only source, with pure elements left over, the same cells would give about 1.0 J/m², or less if those elements reacted in turn", "the calculated gap is 0.2 to 0.4 eV narrower than the measured one"]}, "run_times": ["structure search with the learned potential PET-MAD, 3 runs (157 to 165 atoms): 966 to 1,306 s each on 16 vCPUs (AMD EPYC).", "r²SCAN relaxation in our DFT code (157 atoms): 223 s on 16 vCPUs (AMD EPYC).", "r²SCAN single point in our DFT code (157 atoms): 505 s on 60 vCPUs (AMD EPYC)."]}